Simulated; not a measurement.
{"formula": "Ba2Ag5Al5", "space_group": "Pmmm", "property": "plasma frequency and Fermi velocity", "method": {"name": "r²SCAN", "program": "The DFT code and BoltzTraP2 26.3.1", "known_error": "In our tests on 28 metals, its plasma frequencies missed the measured ones by 13% in the median and were mostly too high, most of all in the magnets Fe and FeSn, at 1.7 and 2.6 times the measured."}, "notes": ["BoltzTraP2 interpolated the bands from 2415 irreducible k-points. The sums over the Fermi surface are at 300 K, without spin–orbit coupling. The plasma frequency is Drude's, unscreened. All electrons are taken to have one mean free path λ, which isn't calculated. Correlations that make electrons heavier are left out."], "caution": "The crystal's structure or ground state is in some doubt; see the notes after the results.", "structure": {"cell": {"a": 4.504, "b": 5.639, "c": 10.256}, "sites": [["Ba", "1a", 0, 0, 0], ["Ba", "1g", 0, 0.5, 0.5], ["Ag", "1d", 0.5, 0, 0.5], ["Ag", "2q", 0, 0, 0.3165], ["Ag", "2r", 0, 0.5, 0.1722], ["Al", "1f", 0.5, 0.5, 0], ["Al", "4v", 0.5, 0.2514, 0.2486]], "relaxed_in": "r²SCAN", "starting_structure": "a calculated one from the Alexandria database"}, "values": {"plasma_frequency_eV": 4.39, "rms_fermi_velocity_1e5_m_per_s": 6.23, "resistivity_times_mean_free_path_1e-16_ohm_m2": 17.2, "lowest_plasma_frequency_eV": 3.41, "highest_plasma_frequency_eV": 4.85, "resistivity_times_mean_free_path_along_best_axis_1e-16_ohm_m2": 14.2, "resistivity_times_mean_free_path_along_worst_axis_1e-16_ohm_m2": 24.9}, "ground_state": {"method": "r²SCAN", "program": "dft", "energy_above_hull_meV_per_atom": 61, "magnetic_order": "none"}, "notes_on_the_results": {"notes": ["The plasma frequency is 4.85 eV along a, 4.77 along b and 3.41 along c, with a root mean square of 4.39. On their own k-mesh, these sums have 0.41 states per eV and atom at the Fermi level.", "The resistivity times λ is 14.2 × 10⁻¹⁶ Ω m² along b, 15.7 along a and 24.9 along c, with a harmonic mean of 17.2.", "The remaining notes are on the crystal's structure and ground state.", "The crystal lies 61 meV per atom above another structure of this formula, one from the Materials Project in space group Amm2."]}, "run_times": {"this_property": ["r²SCAN single point with band energies, 11 runs (12 atoms, 168 k-points): from 11 s (bands at 60 k-points) to 32 s (bands at 805 k-points) on 16 vCPUs, summing to 3.9 min.", "BoltzTraP2, band interpolation and Boltzmann transport, 5 runs (12 atoms, 7 bands): from 6 s (60 irreducible k-points) to 33 s (2,415 irreducible k-points) on 4 vCPUs (Intel Xeon), summing to 62 s.", "Together these used 66 vCPU-minutes."]}}